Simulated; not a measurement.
{"material": "amorphous Nb₀.₉Hf₀.₁O₂.₄₅ on 4H-SiC", "family": "amorphous insulators on GaN and silicon carbide", "design": {"channel": "4H-SiC", "host": "Nb", "guest": "Hf", "share": 0.1, "nitrogen": 0}, "what": "one periodic stack of amorphous Nb₀.₉Hf₀.₁O₂.₄₅ and 4H-SiC(0001), with two interfaces", "formula": "Hf3Nb24C120H24O78Si120", "method": "Quenched from the melt with the learned potential PET-MAD, and partly relaxed in r²SCAN with the channel's inner planes held. The barriers use this stack's line-up, HSE06 edges for the channel, and dielectric-dependent PBE0 edges for the vibrating glass. The channel is two mirrored halves, whose backs are capped with hydrogen and face each other across a gap.", "check_against_measurements": {"summary": "Barriers for holes were compared with 18 photoemission values from three groups, mostly of simple oxides on GaN. A change of insulator within one group's values was 0.63 eV off, against 1.03 eV for predicting no change, but among the metal oxides alone it was hardly better than predicting no change. Barriers for electrons failed the same check (1.6 eV off, no better than no change), and oxynitrides, the interface's own dipole and the other properties are unchecked.", "properties": {"barrier for holes": {"bar": "missed, with an error in a change of 0.63 eV, where 0.5 was allowed and predicting no change gives 1.03", "least_change_taken_as_resolved": "0.65 eV"}}, "failed": {"barrier for electrons": "an error in a change of 1.63 eV, against a bar of 0.50 and 1.60 for predicting no change"}}, "known_limit": "Against 12 measured cases on GaN and SiC, ten of this method's conduction edges were within about 0.8 eV, as often high as low. MgO's was about 3 eV too low, and that of an oxide of Al and Ti 1.5 eV too high. So a change in the barrier for electrons between insulators was no better than predicting none.", "caveats": ["By our own rule, a cell is partly crystallised if its cations' strongest Bragg peak is over half a perfect crystal's. Glassy ones have 0.15 to 0.4 of it, and some lie between.", "The hybrid's gaps of these glasses can miss those of real films by about 2 eV either way. Silica's is 9.9 eV against a measured 8.9 (Afanas'ev and Stesmans, 2000), and MgO's barriers on GaN are 2.3 eV for holes and 0.1 for electrons, against a measured 1.2 and 2.8 (Supardan and colleagues, 2019)."], "quench_ps": 14.1, "partly_crystallised": false, "strongest_bragg_peak_of_the_cations": 0.367, "barriers_ev": {"electrons": -0.235, "holes": 2.447}, "r2scan_gap_at_one_k_point_ev": 1.65, "largest_force_left_ev_angstrom": 0.283, "structure_from_learned_potential": {"lattice_angstrom": [[9.228, 5.328, 0.0], [-9.228, 5.328, 0.0], [0.0, 0.0, 47.766]], "sites_fractional": [["Si", 0.9967, 0.5034, 0.5748], ["Si", 0.1689, 0.8382, 0.5742], ["Si", 0.0022, 0.0034, 0.5715], ["Si", 0.1677, 0.3383, 0.5735], ["Si", 0.3354, 0.6782, 0.5758], ["Si", 0.3298, 0.1683, 0.5742], ["Si", 0.4983, 0.5007, 0.5738], ["Si", 0.671, 0.8352, 0.5737], ["Si", 0.5027, 0.0065, 0.5724], ["Si", 0.6679, 0.3334, 0.574], ["Si", 0.8338, 0.668, 0.5732], ["Si", 0.8314, 0.1668, 0.572], ["C", 0.1659, 0.6692, 0.5618], ["C", 0.3337, 0.0032, 0.5604], ["C", 0.1675, 0.1715, 0.5595], ["C", 0.3345, 0.5084, 0.5613], ["C", 0.5037, 0.838, 0.5612], ["C", 0.4997, 0.3333, 0.5613], ["C", 0.6668, 0.6671, 0.5606], ["C", 0.8341, 0.0014, 0.5598], ["C", 0.6671, 0.1698, 0.5593], ["C", 0.8318, 0.5013, 0.5604], ["C", 0.0011, 0.834, 0.5603], ["C", 0.9992, 0.3371, 0.5613], ["Si", 0.1665, 0.6668, 0.5217], ["Si", 0.3331, 0.0007, 0.521], ["Si", 0.1672, 0.1678, 0.5207], ["Si", 0.3336, 0.5021, 0.5216], ["Si", 0.5005, 0.8336, 0.5213], ["Si", 0.4998, 0.333, 0.5215], ["Si", 0.6665, 0.6665, 0.5211], ["Si", 0.8331, 0.0, 0.5206], ["Si", 0.6664, 0.1673, 0.5205], ["Si", 0.8329, 0.5001, 0.5211], ["Si", 0.0004, 0.833, 0.5209], ["Si", 0.0, 0.3344, 0.5214], ["C", 0.1667, 0.5, 0.5079], ["C", 0.3333, 0.8333, 0.5079], ["C", 0.1667, 1.0, 0.5079], ["C", 0.3333, 0.3333, 0.5079], ["C", 0.5, 0.6667, 0.5079], ["C", 0.5, 0.1667, 0.5079], ["C", 0.6667, 0.5, 0.5079], ["C", 0.8333, 0.8333, 0.5079], ["C", 0.6667, 1.0, 0.5079], ["C", 0.8333, 0.3333, 0.5079], ["C", 0.0, 0.6667, 0.5079], ["C", 0.0, 0.1667, 0.5079], ["Si", 0.1667, 0.5, 0.4683], ["Si", 0.3333, 0.8333, 0.4683], ["Si", 0.1667, 1.0, 0.4683], ["Si", 0.3333, 0.3333, 0.4683], ["Si", 0.5, 0.6667, 0.4683], ["Si", 0.5, 0.1667, 0.4683], ["Si", 0.6667, 0.5, 0.4683], ["Si", 0.8333, 0.8333, 0.4683], ["Si", 0.6667, 1.0, 0.4683], ["Si", 0.8333, 0.3333, 0.4683], ["Si", 0.0, 0.6667, 0.4683], ["Si", 0.0, 0.1667, 0.4683], ["C", 0.1667, 0.6667, 0.4551], ["C", 0.3333, 0.0, 0.4551], ["C", 0.1667, 0.1667, 0.4551], ["C", 0.3333, 0.5, 0.4551], ["C", 0.5, 0.8333, 0.4551], ["C", 0.5, 0.3333, 0.4551], ["C", 0.6667, 0.6667, 0.4551], ["C", 0.8333, 0.0, 0.4551], ["C", 0.6667, 0.1667, 0.4551], ["C", 0.8333, 0.5, 0.4551], ["C", 0.0, 0.8333, 0.4551], ["C", 0.0, 0.3333, 0.4551], ["Si", 0.1667, 0.6667, 0.4156], ["Si", 0.3333, 0.0, 0.4156], ["Si", 0.1667, 0.1667, 0.4156], ["Si", 0.3333, 0.5, 0.4156], ["Si", 0.5, 0.8333, 0.4156], ["Si", 0.5, 0.3333, 0.4156], ["Si", 0.6667, 0.6667, 0.4156], ["Si", 0.8333, 0.0, 0.4156], ["Si", 0.6667, 0.1667, 0.4156], ["Si", 0.8333, 0.5, 0.4156], ["Si", 0.0, 0.8333, 0.4156], ["Si", 0.0, 0.3333, 0.4156], ["C", 1.0, 0.5, 0.4025], ["C", 0.1667, 0.8333, 0.4025], ["C", 0.0, 0.0, 0.4025], ["C", 0.1667, 0.3333, 0.4025], ["C", 0.3333, 0.6667, 0.4025], ["C", 0.3333, 0.1667, 0.4025], ["C", 0.5, 0.5, 0.4025], ["C", 0.6667, 0.8333, 0.4025], ["C", 0.5, 1.0, 0.4025], ["C", 0.6667, 0.3333, 0.4025], ["C", 0.8333, 0.6667, 0.4025], ["C", 0.8333, 0.1667, 0.4025], ["Si", 1.0, 0.5, 0.3629], ["Si", 0.1667, 0.8333, 0.3629], ["Si", 0.0, 0.0, 0.3629], ["Si", 0.1667, 0.3333, 0.3629], ["Si", 0.3333, 0.6667, 0.3629], ["Si", 0.3333, 0.1667, 0.3629], ["Si", 0.5, 0.5, 0.3629], ["Si", 0.6667, 0.8333, 0.3629], ["Si", 0.5, 1.0, 0.3629], ["Si", 0.6667, 0.3333, 0.3629], ["Si", 0.8333, 0.6667, 0.3629], ["Si", 0.8333, 0.1667, 0.3629], ["C", 0.1667, 0.6667, 0.3497], ["C", 0.3333, 0.0, 0.3497], ["C", 0.1667, 0.1667, 0.3497], ["C", 0.3333, 0.5, 0.3497], ["C", 0.5, 0.8333, 0.3497], ["C", 0.5, 0.3333, 0.3497], ["C", 0.6667, 0.6667, 0.3497], ["C", 0.8333, 0.0, 0.3497], ["C", 0.6667, 0.1667, 0.3497], ["C", 0.8333, 0.5, 0.3497], ["C", 0.0, 0.8333, 0.3497], ["C", 0.0, 0.3333, 0.3497], ["H", 0.1667, 0.6667, 0.3273], ["H", 0.3333, 0.0, 0.3273], ["H", 0.1667, 0.1667, 0.3273], ["H", 0.3333, 0.5, 0.3273], ["H", 0.5, 0.8333, 0.3273], ["H", 0.5, 0.3333, 0.3273], ["H", 0.6667, 0.6667, 0.3273], ["H", 0.8333, 0.0, 0.3273], ["H", 0.6667, 0.1667, 0.3273], ["H", 0.8333, 0.5, 0.3273], ["H", 0.0, 0.8333, 0.3273], ["H", 0.0, 0.3333, 0.3273], ["Si", 0.0007, 0.5001, 0.0002], ["Si", 0.1671, 0.8357, 0.9993], ["Si", 0.9992, 0.0034, 0.0016], ["Si", 0.1682, 0.3377, 1.0], ["Si", 0.3312, 0.6669, 0.0], ["Si", 0.334, 0.1748, 0.9981], ["Si", 0.5, 0.5019, 0.0023], ["Si", 0.6678, 0.8317, 0.9977], ["Si", 0.4968, 0.9975, 0.999], ["Si", 0.6657, 0.3321, 0.9984], ["Si", 0.8378, 0.6685, 0.0003], ["Si", 0.8316, 0.1706, 0.9981], ["C", 0.1661, 0.6696, 0.0132], ["C", 0.3327, 0.0044, 0.0116], ["C", 0.1672, 0.1702, 0.0128], ["C", 0.3328, 0.5026, 0.0141], ["C", 0.501, 0.8327, 0.0121], ["C", 0.5011, 0.3343, 0.013], ["C", 0.6698, 0.6687, 0.0129], ["C", 0.8307, 0.0015, 0.0119], ["C", 0.6635, 0.1652, 0.0123], ["C", 0.8328, 0.499, 0.0125], ["C", 0.0023, 0.8367, 0.0137], ["C", 0.0001, 0.3336, 0.0131], ["Si", 0.1665, 0.6673, 0.0526], ["Si", 0.3332, 0.0012, 0.052], ["Si", 0.1671, 0.1675, 0.0526], ["Si", 0.3328, 0.5006, 0.0531], ["Si", 0.5007, 0.8333, 0.0521], ["Si", 0.5003, 0.3328, 0.0525], ["Si", 0.6675, 0.6676, 0.0526], ["Si", 0.8321, 0.0003, 0.0521], ["Si", 0.666, 0.1663, 0.052], ["Si", 0.8329, 0.4994, 0.0523], ["Si", 0.0008, 0.8338, 0.0529], ["Si", 0.9999, 0.3331, 0.0525], ["C", 0.1667, 0.5, 0.0658], ["C", 0.3333, 0.8333, 0.0658], ["C", 0.1667, 1.0, 0.0658], ["C", 0.3333, 0.3333, 0.0658], ["C", 0.5, 0.6667, 0.0658], ["C", 0.5, 0.1667, 0.0658], ["C", 0.6667, 0.5, 0.0658], ["C", 0.8333, 0.8333, 0.0658], ["C", 0.6667, 1.0, 0.0658], ["C", 0.8333, 0.3333, 0.0658], ["C", 0.0, 0.6667, 0.0658], ["C", 0.0, 0.1667, 0.0658], ["Si", 0.1667, 0.5, 0.1054], ["Si", 0.3333, 0.8333, 0.1054], ["Si", 0.1667, 1.0, 0.1054], ["Si", 0.3333, 0.3333, 0.1054], ["Si", 0.5, 0.6667, 0.1054], ["Si", 0.5, 0.1667, 0.1054], ["Si", 0.6667, 0.5, 0.1054], ["Si", 0.8333, 0.8333, 0.1054], ["Si", 0.6667, 1.0, 0.1054], ["Si", 0.8333, 0.3333, 0.1054], ["Si", 0.0, 0.6667, 0.1054], ["Si", 0.0, 0.1667, 0.1054], ["C", 0.1667, 0.6667, 0.1186], ["C", 0.3333, 0.0, 0.1186], ["C", 0.1667, 0.1667, 0.1186], ["C", 0.3333, 0.5, 0.1186], ["C", 0.5, 0.8333, 0.1186], ["C", 0.5, 0.3333, 0.1186], ["C", 0.6667, 0.6667, 0.1186], ["C", 0.8333, 0.0, 0.1186], ["C", 0.6667, 0.1667, 0.1186], ["C", 0.8333, 0.5, 0.1186], ["C", 0.0, 0.8333, 0.1186], ["C", 0.0, 0.3333, 0.1186], ["Si", 0.1667, 0.6667, 0.1581], ["Si", 0.3333, 0.0, 0.1581], ["Si", 0.1667, 0.1667, 0.1581], ["Si", 0.3333, 0.5, 0.1581], ["Si", 0.5, 0.8333, 0.1581], ["Si", 0.5, 0.3333, 0.1581], ["Si", 0.6667, 0.6667, 0.1581], ["Si", 0.8333, 0.0, 0.1581], ["Si", 0.6667, 0.1667, 0.1581], ["Si", 0.8333, 0.5, 0.1581], ["Si", 0.0, 0.8333, 0.1581], ["Si", 0.0, 0.3333, 0.1581], ["C", 1.0, 0.5, 0.1712], ["C", 0.1667, 0.8333, 0.1712], ["C", 0.0, 0.0, 0.1712], ["C", 0.1667, 0.3333, 0.1712], ["C", 0.3333, 0.6667, 0.1712], ["C", 0.3333, 0.1667, 0.1712], ["C", 0.5, 0.5, 0.1712], ["C", 0.6667, 0.8333, 0.1712], ["C", 0.5, 1.0, 0.1712], ["C", 0.6667, 0.3333, 0.1712], ["C", 0.8333, 0.6667, 0.1712], ["C", 0.8333, 0.1667, 0.1712], ["Si", 1.0, 0.5, 0.2109], ["Si", 0.1667, 0.8333, 0.2109], ["Si", 0.0, 0.0, 0.2109], ["Si", 0.1667, 0.3333, 0.2109], ["Si", 0.3333, 0.6667, 0.2109], ["Si", 0.3333, 0.1667, 0.2109], ["Si", 0.5, 0.5, 0.2109], ["Si", 0.6667, 0.8333, 0.2109], ["Si", 0.5, 1.0, 0.2109], ["Si", 0.6667, 0.3333, 0.2109], ["Si", 0.8333, 0.6667, 0.2109], ["Si", 0.8333, 0.1667, 0.2109], ["C", 0.1667, 0.6667, 0.2241], ["C", 0.3333, 0.0, 0.2241], ["C", 0.1667, 0.1667, 0.2241], ["C", 0.3333, 0.5, 0.2241], ["C", 0.5, 0.8333, 0.2241], ["C", 0.5, 0.3333, 0.2241], ["C", 0.6667, 0.6667, 0.2241], ["C", 0.8333, 0.0, 0.2241], ["C", 0.6667, 0.1667, 0.2241], ["C", 0.8333, 0.5, 0.2241], ["C", 0.0, 0.8333, 0.2241], ["C", 0.0, 0.3333, 0.2241], ["H", 0.1667, 0.6667, 0.2465], ["H", 0.3333, 0.0, 0.2465], ["H", 0.1667, 0.1667, 0.2465], ["H", 0.3333, 0.5, 0.2465], ["H", 0.5, 0.8333, 0.2465], ["H", 0.5, 0.3333, 0.2465], ["H", 0.6667, 0.6667, 0.2465], ["H", 0.8333, 0.0, 0.2465], ["H", 0.6667, 0.1667, 0.2465], ["H", 0.8333, 0.5, 0.2465], ["H", 0.0, 0.8333, 0.2465], ["H", 0.0, 0.3333, 0.2465], ["O", 0.2663, 0.4298, 0.9184], ["O", 0.5348, 0.8526, 0.7239], ["O", 0.7202, 0.5832, 0.6536], ["O", 0.1862, 0.6597, 0.9209], ["O", 0.4586, 0.363, 0.6619], ["O", 0.3667, 0.9937, 0.7224], ["O", 0.6653, 0.3253, 0.9643], ["O", 0.1684, 0.321, 0.7604], ["O", 0.6549, 0.5856, 0.7137], ["O", 0.7642, 0.8835, 0.8282], ["O", 0.9635, 0.9163, 0.7897], ["Nb", 0.8085, 0.6813, 0.7366], ["O", 0.2667, 0.9698, 0.654], ["O", 0.7421, 0.4034, 0.9053], ["O", 0.6833, 0.3266, 0.6085], ["Nb", 0.7534, 0.805, 0.7928], ["Nb", 0.2994, 0.0727, 0.8929], ["O", 0.7869, 0.1055, 0.7163], ["Nb", 0.7651, 0.2784, 0.9337], ["O", 0.488, 0.785, 0.9219], ["O", 0.9971, 0.998, 0.9666], ["Nb", 0.6922, 0.0005, 0.7522], ["O", 0.7601, 0.3375, 0.6568], ["O", 0.4449, 0.7181, 0.8473], ["O", 0.1945, 0.099, 0.7548], ["Nb", 0.6091, 0.7303, 0.8524], ["O", 0.3145, 0.6632, 0.9658], ["Nb", 0.0049, 0.5938, 0.7069], ["O", 0.5875, 0.0884, 0.7585], ["Nb", 0.8463, 0.5159, 0.6375], ["Nb", 0.7619, 0.7709, 0.6391], ["O", 0.8616, 0.5099, 0.7321], ["Nb", 0.065, 0.1152, 0.7798], ["O", 0.6284, 0.7536, 0.6649], ["O", 0.1939, 0.6797, 0.723], ["Nb", 0.3702, 0.8364, 0.7094], ["O", 0.1636, 0.8376, 0.9639], ["O", 0.4555, 0.1873, 0.8603], ["Nb", 0.376, 0.3728, 0.9395], ["O", 0.9474, 0.8873, 0.6537], ["Nb", 0.6307, 0.4549, 0.8051], ["O", 0.3428, 0.7246, 0.6095], ["O", 0.0086, 0.4941, 0.9662], ["Hf", 0.6103, 0.3863, 0.876], ["O", 0.4875, 0.499, 0.9684], ["O", 0.4706, 0.969, 0.965], ["Nb", 0.3313, 0.3702, 0.6346], ["Nb", 0.6533, 0.7467, 0.9243], ["O", 0.6141, 0.8545, 0.78], ["O", 0.4881, 0.4888, 0.6077], ["Nb", 0.6963, 0.1646, 0.6353], ["O", 0.689, 0.8307, 0.6078], ["O", 0.3539, 0.9443, 0.905], ["O", 0.0064, 0.9968, 0.6052], ["O", 0.5091, 0.0213, 0.607], ["O", 0.1706, 0.1836, 0.6513], ["O", 0.1414, 0.9997, 0.9175], ["Nb", 0.1297, 0.4786, 0.9372], ["O", 0.9685, 0.3542, 0.9179], ["O", 0.9959, 0.4054, 0.6966], ["O", 0.3508, 0.4801, 0.7105], ["O", 0.7884, 0.8401, 0.7462], ["O", 0.6113, 0.6285, 0.8124], ["O", 0.8322, 0.664, 0.608], ["O", 0.8447, 0.1453, 0.6576], ["Nb", 0.1369, 0.0158, 0.6355], ["O", 0.3354, 0.7762, 0.6704], ["O", 0.5798, 0.3238, 0.7763], ["O", 0.8275, 0.1862, 0.9647], ["O", 0.5451, 0.0171, 0.6552], ["Hf", 0.4222, 0.14, 0.7571], ["O", 0.3475, 0.5216, 0.6541], ["O", 0.4388, 0.3492, 0.82], ["O", 0.3456, 0.0678, 0.7982], ["Nb", 0.3579, 0.8745, 0.636], ["Nb", 0.3608, 0.8272, 0.9366], ["O", 0.4197, 0.2807, 0.7296], ["O", 0.9833, 0.6096, 0.6653], ["O", 0.9756, 0.7597, 0.7127], ["O", 0.4166, 0.273, 0.9073], ["O", 0.1805, 0.3464, 0.607], ["O", 0.3335, 0.205, 0.964], ["O", 0.6802, 0.8253, 0.888], ["O", 0.3088, 0.1652, 0.6084], ["O", 0.594, 0.5522, 0.8657], ["Nb", 0.2552, 0.3022, 0.7288], ["O", 0.5545, 0.5517, 0.9204], ["O", 0.8646, 0.6884, 0.9665], ["Nb", 0.0037, 0.8595, 0.9447], ["O", 0.6732, 0.8192, 0.9632], ["O", 0.8806, 0.1048, 0.7705], ["Hf", 0.513, 0.5445, 0.6821], ["O", 0.9764, 0.5112, 0.609], ["O", 0.1858, 0.3541, 0.9655], ["Nb", 0.3137, 0.1513, 0.8285], ["O", 0.1556, 0.1766, 0.8145], ["O", 0.0911, 0.1906, 0.7042], ["O", 0.7718, 0.6254, 0.7768], ["O", 0.8557, 0.7924, 0.9189], ["O", 0.1861, 0.8592, 0.6087], ["O", 0.8093, 0.1534, 0.6057], ["Nb", 0.9335, 0.2119, 0.6924], ["O", 0.1914, 0.0251, 0.8592], ["O", 0.6507, 0.1194, 0.9172], ["O", 0.7133, 0.419, 0.8355]]}, "structure_after_r2scan": {"lattice_angstrom": [[9.228, 5.328, 0.0], [-9.228, 5.328, 0.0], [0.0, 0.0, 47.766]], "sites_fractional": [["Si", 0.9937, 0.4991, 0.5741], ["Si", 0.1652, 0.8338, 0.574], ["Si", 0.9994, 0.9995, 0.5723], ["Si", 0.1654, 0.3354, 0.5738], ["Si", 0.3314, 0.6711, 0.5747], ["Si", 0.3274, 0.1665, 0.5743], ["Si", 0.4955, 0.4986, 0.5738], ["Si", 0.6698, 0.8316, 0.5749], ["Si", 0.502, 0.0017, 0.5747], ["Si", 0.6644, 0.3347, 0.573], ["Si", 0.8327, 0.6646, 0.573], ["Si", 0.8291, 0.1642, 0.5731], ["C", 0.1631, 0.666, 0.5614], ["C", 0.3336, 0.0009, 0.5617], ["C", 0.1645, 0.1681, 0.56], ["C", 0.3317, 0.5039, 0.561], ["C", 0.5025, 0.8346, 0.5619], ["C", 0.4958, 0.3318, 0.5611], ["C", 0.665, 0.6647, 0.5611], ["C", 0.8318, 0.999, 0.5606], ["C", 0.6643, 0.1672, 0.5605], ["C", 0.8308, 0.4995, 0.5596], ["C", 0.9992, 0.832, 0.5602], ["C", 0.997, 0.3331, 0.5616], ["Si", 0.1657, 0.6662, 0.5214], ["Si", 0.3337, 0.0004, 0.5215], ["Si", 0.1664, 0.1671, 0.5209], ["Si", 0.3331, 0.5011, 0.5214], ["Si", 0.5008, 0.8335, 0.5216], ["Si", 0.4989, 0.3327, 0.5213], ["Si", 0.6661, 0.6662, 0.5213], ["Si", 0.8328, 0.9996, 0.521], ["Si", 0.6657, 0.1664, 0.521], ["Si", 0.833, 0.5, 0.5207], ["Si", 0.0, 0.8326, 0.5209], ["Si", 0.9995, 0.3333, 0.5214], ["C", 0.1667, 0.5, 0.5079], ["C", 0.3333, 0.8333, 0.5079], ["C", 0.1667, 1.0, 0.5079], ["C", 0.3333, 0.3333, 0.5079], ["C", 0.5, 0.6667, 0.5079], ["C", 0.5, 0.1667, 0.5079], ["C", 0.6667, 0.5, 0.5079], ["C", 0.8333, 0.8333, 0.5079], ["C", 0.6667, 1.0, 0.5079], ["C", 0.8333, 0.3333, 0.5079], ["C", 0.0, 0.6667, 0.5079], ["C", 0.0, 0.1667, 0.5079], ["Si", 0.1667, 0.5, 0.4683], ["Si", 0.3333, 0.8333, 0.4683], ["Si", 0.1667, 1.0, 0.4683], ["Si", 0.3333, 0.3333, 0.4683], ["Si", 0.5, 0.6667, 0.4683], ["Si", 0.5, 0.1667, 0.4683], ["Si", 0.6667, 0.5, 0.4683], ["Si", 0.8333, 0.8333, 0.4683], ["Si", 0.6667, 1.0, 0.4683], ["Si", 0.8333, 0.3333, 0.4683], ["Si", 0.0, 0.6667, 0.4683], ["Si", 0.0, 0.1667, 0.4683], ["C", 0.1667, 0.6667, 0.4551], ["C", 0.3333, 0.0, 0.4551], ["C", 0.1667, 0.1667, 0.4551], ["C", 0.3333, 0.5, 0.4551], ["C", 0.5, 0.8333, 0.4551], ["C", 0.5, 0.3333, 0.4551], ["C", 0.6667, 0.6667, 0.4551], ["C", 0.8333, 0.0, 0.4551], ["C", 0.6667, 0.1667, 0.4551], ["C", 0.8333, 0.5, 0.4551], ["C", 0.0, 0.8333, 0.4551], ["C", 0.0, 0.3333, 0.4551], ["Si", 0.1667, 0.6667, 0.4156], ["Si", 0.3333, 0.0, 0.4156], ["Si", 0.1667, 0.1667, 0.4156], ["Si", 0.3333, 0.5, 0.4156], ["Si", 0.5, 0.8333, 0.4156], ["Si", 0.5, 0.3333, 0.4156], ["Si", 0.6667, 0.6667, 0.4156], ["Si", 0.8333, 0.0, 0.4156], ["Si", 0.6667, 0.1667, 0.4156], ["Si", 0.8333, 0.5, 0.4156], ["Si", 0.0, 0.8333, 0.4156], ["Si", 0.0, 0.3333, 0.4156], ["C", 1.0, 0.5, 0.4025], ["C", 0.1667, 0.8333, 0.4025], ["C", 0.0, 0.0, 0.4025], ["C", 0.1667, 0.3333, 0.4025], ["C", 0.3333, 0.6667, 0.4025], ["C", 0.3333, 0.1667, 0.4025], ["C", 0.5, 0.5, 0.4025], ["C", 0.6667, 0.8333, 0.4025], ["C", 0.5, 1.0, 0.4025], ["C", 0.6667, 0.3333, 0.4025], ["C", 0.8333, 0.6667, 0.4025], ["C", 0.8333, 0.1667, 0.4025], ["Si", 1.0, 0.5, 0.3629], ["Si", 0.1667, 0.8333, 0.3629], ["Si", 0.0, 0.0, 0.3629], ["Si", 0.1667, 0.3333, 0.3629], ["Si", 0.3333, 0.6667, 0.3629], ["Si", 0.3333, 0.1667, 0.3629], ["Si", 0.5, 0.5, 0.3629], ["Si", 0.6667, 0.8333, 0.3629], ["Si", 0.5, 1.0, 0.3629], ["Si", 0.6667, 0.3333, 0.3629], ["Si", 0.8333, 0.6667, 0.3629], ["Si", 0.8333, 0.1667, 0.3629], ["C", 0.1667, 0.6667, 0.3497], ["C", 0.3333, 0.0, 0.3497], ["C", 0.1667, 0.1667, 0.3497], ["C", 0.3333, 0.5, 0.3497], ["C", 0.5, 0.8333, 0.3497], ["C", 0.5, 0.3333, 0.3497], ["C", 0.6667, 0.6667, 0.3497], ["C", 0.8333, 0.0, 0.3497], ["C", 0.6667, 0.1667, 0.3497], ["C", 0.8333, 0.5, 0.3497], ["C", 0.0, 0.8333, 0.3497], ["C", 0.0, 0.3333, 0.3497], ["H", 0.1667, 0.6667, 0.3273], ["H", 0.3333, 0.0, 0.3273], ["H", 0.1667, 0.1667, 0.3273], ["H", 0.3333, 0.5, 0.3273], ["H", 0.5, 0.8333, 0.3273], ["H", 0.5, 0.3333, 0.3273], ["H", 0.6667, 0.6667, 0.3273], ["H", 0.8333, 0.0, 0.3273], ["H", 0.6667, 0.1667, 0.3273], ["H", 0.8333, 0.5, 0.3273], ["H", 0.0, 0.8333, 0.3273], ["H", 0.0, 0.3333, 0.3273], ["Si", 0.0015, 0.498, 0.0003], ["Si", 0.1678, 0.8338, 0.9996], ["Si", 0.0005, 0.0021, 0.0019], ["Si", 0.1682, 0.3352, 0.0005], ["Si", 0.3326, 0.6649, 0.0007], ["Si", 0.3346, 0.1726, 0.9989], ["Si", 0.5003, 0.5, 0.0024], ["Si", 0.6688, 0.8292, 0.9971], ["Si", 0.4973, 0.9955, 0.9994], ["Si", 0.6664, 0.3317, 0.999], ["Si", 0.8389, 0.668, 0.0003], ["Si", 0.8311, 0.1682, 0.9983], ["C", 0.1668, 0.6676, 0.0131], ["C", 0.3335, 0.0026, 0.0118], ["C", 0.1678, 0.1684, 0.0132], ["C", 0.3334, 0.5006, 0.0142], ["C", 0.5025, 0.8313, 0.0122], ["C", 0.5016, 0.3333, 0.0133], ["C", 0.6701, 0.6668, 0.0127], ["C", 0.8313, 0.9998, 0.0117], ["C", 0.6636, 0.164, 0.0124], ["C", 0.8343, 0.4988, 0.0125], ["C", 0.0032, 0.8356, 0.0138], ["C", 0.9998, 0.3315, 0.0132], ["Si", 0.1664, 0.6669, 0.0526], ["Si", 0.3333, 0.0009, 0.0521], ["Si", 0.167, 0.1671, 0.0527], ["Si", 0.3329, 0.5002, 0.0532], ["Si", 0.5012, 0.833, 0.0521], ["Si", 0.5003, 0.3327, 0.0527], ["Si", 0.6675, 0.6672, 0.0525], ["Si", 0.832, 0.9998, 0.052], ["Si", 0.6659, 0.1659, 0.0521], ["Si", 0.8332, 0.4995, 0.0523], ["Si", 0.0009, 0.8336, 0.053], ["Si", 0.9997, 0.3326, 0.0525], ["C", 0.1667, 0.5, 0.0658], ["C", 0.3333, 0.8333, 0.0658], ["C", 0.1667, 1.0, 0.0658], ["C", 0.3333, 0.3333, 0.0658], ["C", 0.5, 0.6667, 0.0658], ["C", 0.5, 0.1667, 0.0658], ["C", 0.6667, 0.5, 0.0658], ["C", 0.8333, 0.8333, 0.0658], ["C", 0.6667, 1.0, 0.0658], ["C", 0.8333, 0.3333, 0.0658], ["C", 0.0, 0.6667, 0.0658], ["C", 0.0, 0.1667, 0.0658], ["Si", 0.1667, 0.5, 0.1054], ["Si", 0.3333, 0.8333, 0.1054], ["Si", 0.1667, 1.0, 0.1054], ["Si", 0.3333, 0.3333, 0.1054], ["Si", 0.5, 0.6667, 0.1054], ["Si", 0.5, 0.1667, 0.1054], ["Si", 0.6667, 0.5, 0.1054], ["Si", 0.8333, 0.8333, 0.1054], ["Si", 0.6667, 1.0, 0.1054], ["Si", 0.8333, 0.3333, 0.1054], ["Si", 0.0, 0.6667, 0.1054], ["Si", 0.0, 0.1667, 0.1054], ["C", 0.1667, 0.6667, 0.1186], ["C", 0.3333, 0.0, 0.1186], ["C", 0.1667, 0.1667, 0.1186], ["C", 0.3333, 0.5, 0.1186], ["C", 0.5, 0.8333, 0.1186], ["C", 0.5, 0.3333, 0.1186], ["C", 0.6667, 0.6667, 0.1186], ["C", 0.8333, 0.0, 0.1186], ["C", 0.6667, 0.1667, 0.1186], ["C", 0.8333, 0.5, 0.1186], ["C", 0.0, 0.8333, 0.1186], ["C", 0.0, 0.3333, 0.1186], ["Si", 0.1667, 0.6667, 0.1581], ["Si", 0.3333, 0.0, 0.1581], ["Si", 0.1667, 0.1667, 0.1581], ["Si", 0.3333, 0.5, 0.1581], ["Si", 0.5, 0.8333, 0.1581], ["Si", 0.5, 0.3333, 0.1581], ["Si", 0.6667, 0.6667, 0.1581], ["Si", 0.8333, 0.0, 0.1581], ["Si", 0.6667, 0.1667, 0.1581], ["Si", 0.8333, 0.5, 0.1581], ["Si", 0.0, 0.8333, 0.1581], ["Si", 0.0, 0.3333, 0.1581], ["C", 1.0, 0.5, 0.1712], ["C", 0.1667, 0.8333, 0.1712], ["C", 0.0, 0.0, 0.1712], ["C", 0.1667, 0.3333, 0.1712], ["C", 0.3333, 0.6667, 0.1712], ["C", 0.3333, 0.1667, 0.1712], ["C", 0.5, 0.5, 0.1712], ["C", 0.6667, 0.8333, 0.1712], ["C", 0.5, 1.0, 0.1712], ["C", 0.6667, 0.3333, 0.1712], ["C", 0.8333, 0.6667, 0.1712], ["C", 0.8333, 0.1667, 0.1712], ["Si", 1.0, 0.5, 0.2109], ["Si", 0.1667, 0.8333, 0.2109], ["Si", 0.0, 0.0, 0.2109], ["Si", 0.1667, 0.3333, 0.2109], ["Si", 0.3333, 0.6667, 0.2109], ["Si", 0.3333, 0.1667, 0.2109], ["Si", 0.5, 0.5, 0.2109], ["Si", 0.6667, 0.8333, 0.2109], ["Si", 0.5, 1.0, 0.2109], ["Si", 0.6667, 0.3333, 0.2109], ["Si", 0.8333, 0.6667, 0.2109], ["Si", 0.8333, 0.1667, 0.2109], ["C", 0.1667, 0.6667, 0.2241], ["C", 0.3333, 0.0, 0.2241], ["C", 0.1667, 0.1667, 0.2241], ["C", 0.3333, 0.5, 0.2241], ["C", 0.5, 0.8333, 0.2241], ["C", 0.5, 0.3333, 0.2241], ["C", 0.6667, 0.6667, 0.2241], ["C", 0.8333, 0.0, 0.2241], ["C", 0.6667, 0.1667, 0.2241], ["C", 0.8333, 0.5, 0.2241], ["C", 0.0, 0.8333, 0.2241], ["C", 0.0, 0.3333, 0.2241], ["H", 0.1667, 0.6667, 0.2465], ["H", 0.3333, 0.0, 0.2465], ["H", 0.1667, 0.1667, 0.2465], ["H", 0.3333, 0.5, 0.2465], ["H", 0.5, 0.8333, 0.2465], ["H", 0.5, 0.3333, 0.2465], ["H", 0.6667, 0.6667, 0.2465], ["H", 0.8333, 0.0, 0.2465], ["H", 0.6667, 0.1667, 0.2465], ["H", 0.8333, 0.5, 0.2465], ["H", 0.0, 0.8333, 0.2465], ["H", 0.0, 0.3333, 0.2465], ["O", 0.272, 0.4217, 0.919], ["O", 0.5645, 0.8152, 0.715], ["O", 0.7329, 0.5599, 0.6524], ["O", 0.1919, 0.6493, 0.9214], ["O", 0.4573, 0.3367, 0.6579], ["O", 0.397, 0.9464, 0.7216], ["O", 0.6662, 0.3267, 0.9649], ["O", 0.1856, 0.2496, 0.7602], ["O", 0.6855, 0.5168, 0.71], ["O", 0.7818, 0.8424, 0.8219], ["O", 0.9929, 0.8417, 0.7881], ["Nb", 0.8389, 0.6109, 0.7332], ["O", 0.2783, 0.9793, 0.6526], ["O", 0.7659, 0.4244, 0.9086], ["O", 0.6726, 0.3455, 0.607], ["Nb", 0.7831, 0.7528, 0.7883], ["Nb", 0.3065, 0.0616, 0.8937], ["O", 0.8534, 0.0535, 0.7153], ["Nb", 0.7685, 0.2833, 0.9348], ["O", 0.5006, 0.7902, 0.9215], ["O", 0.0035, 0.9982, 0.9669], ["Nb", 0.7143, 0.9295, 0.7458], ["O", 0.7248, 0.2545, 0.6522], ["O", 0.4657, 0.6833, 0.8394], ["O", 0.2286, 0.0358, 0.7555], ["Nb", 0.6278, 0.6991, 0.848], ["O", 0.3192, 0.6582, 0.9663], ["Nb", 0.0435, 0.5412, 0.7015], ["O", 0.6212, 0.0256, 0.7555], ["Nb", 0.8188, 0.4587, 0.6349], ["Nb", 0.7777, 0.7581, 0.6379], ["O", 0.9106, 0.4527, 0.7288], ["Nb", 0.086, 0.0422, 0.7781], ["O", 0.6461, 0.7221, 0.6654], ["O", 0.2434, 0.6405, 0.7152], ["Nb", 0.4031, 0.8127, 0.7002], ["O", 0.1658, 0.8349, 0.9642], ["O", 0.4663, 0.1695, 0.862], ["Nb", 0.3825, 0.3652, 0.9398], ["O", 0.962, 0.8727, 0.6544], ["Nb", 0.6563, 0.4039, 0.805], ["O", 0.3296, 0.7008, 0.6088], ["O", 0.01, 0.4885, 0.9661], ["Hf", 0.6238, 0.3677, 0.8785], ["O", 0.4877, 0.4942, 0.9684], ["O", 0.4715, 0.9637, 0.9653], ["Nb", 0.3295, 0.3707, 0.6348], ["Nb", 0.6587, 0.7423, 0.9225], ["O", 0.6281, 0.7714, 0.7706], ["O", 0.482, 0.4899, 0.608], ["Nb", 0.6923, 0.0805, 0.64], ["O", 0.6904, 0.8287, 0.6096], ["O", 0.3527, 0.9302, 0.9065], ["O", 0.0021, 0.9878, 0.6061], ["O", 0.5087, 0.9997, 0.61], ["O", 0.1493, 0.1785, 0.6525], ["O", 0.1511, 0.0054, 0.9183], ["Nb", 0.1309, 0.4671, 0.9375], ["O", 0.9697, 0.3419, 0.9186], ["O", 0.039, 0.3362, 0.6926], ["O", 0.3878, 0.4222, 0.7127], ["O", 0.8254, 0.7735, 0.741], ["O", 0.6499, 0.586, 0.8113], ["O", 0.8335, 0.6575, 0.6077], ["O", 0.8322, 0.0572, 0.6589], ["Nb", 0.1434, 0.0162, 0.6355], ["O", 0.2553, 0.7241, 0.6655], ["O", 0.6222, 0.2537, 0.7808], ["O", 0.8219, 0.1804, 0.9648], ["O", 0.5116, 0.9287, 0.6608], ["Hf", 0.4603, 0.0827, 0.7599], ["O", 0.3619, 0.512, 0.6592], ["O", 0.4551, 0.3035, 0.8153], ["O", 0.3768, 0.0159, 0.8012], ["Nb", 0.3292, 0.8398, 0.635], ["Nb", 0.365, 0.8168, 0.9377], ["O", 0.4642, 0.2351, 0.7358], ["O", 0.9512, 0.5062, 0.6651], ["O", 0.0094, 0.6984, 0.709], ["O", 0.4273, 0.2662, 0.9081], ["O", 0.1786, 0.3457, 0.6077], ["O", 0.3358, 0.2005, 0.9646], ["O", 0.6744, 0.7942, 0.8843], ["O", 0.3033, 0.1632, 0.6088], ["O", 0.5966, 0.5211, 0.8653], ["Nb", 0.2925, 0.2435, 0.7307], ["O", 0.5654, 0.5478, 0.9207], ["O", 0.8693, 0.6916, 0.9665], ["Nb", 0.0091, 0.8605, 0.9449], ["O", 0.6743, 0.8119, 0.9628], ["O", 0.8911, 0.0071, 0.7704], ["Hf", 0.5377, 0.5096, 0.6819], ["O", 0.9702, 0.4966, 0.6084], ["O", 0.1834, 0.3477, 0.9661], ["Nb", 0.336, 0.1107, 0.8282], ["O", 0.1685, 0.1131, 0.8128], ["O", 0.1397, 0.127, 0.7051], ["O", 0.787, 0.5593, 0.7735], ["O", 0.8648, 0.803, 0.9185], ["O", 0.1751, 0.8468, 0.6088], ["O", 0.8076, 0.1491, 0.6072], ["Nb", 0.99, 0.1507, 0.6881], ["O", 0.2053, 0.9975, 0.8597], ["O", 0.6402, 0.1374, 0.9159], ["O", 0.7261, 0.3846, 0.8386]]}, "definitions": "The barrier for holes is the channel's valence edge less the insulator's, and that for electrons is the insulator's conduction edge less the channel's. By our own rule, the glass's valence edge passes over one filled level for every 20 anions, which in oxides usually puts it 0.2 to 0.7 eV under the highest, and with nitrogen can put it further. Its conduction edge passes over up to as many empty levels that are spread over fewer than ten atoms.", "run_times": ["r²SCAN and HSE06 on the channel's crystal (8 atoms): 8 s on 16 vCPUs (Intel Xeon).", "melt, quench and vibrations of the glass with PET-MAD, 6 runs (100 atoms): 1,700 to 2,120 s each on 4 vCPUs (AMD EPYC).", "r²SCAN relaxation of the glass in the DFT code, 6 runs (100 atoms): 446 to 1,122 s each on 16 vCPUs (AMD EPYC, Intel Xeon).", "levels of the glass in the DFT code, once with HSE06 and twice with dielectric-dependent PBE0, 6 runs (100 atoms): 338 to 763 s each on 16 vCPUs (AMD EPYC, Intel Xeon).", "melt and quench of the insulator on the channel with PET-MAD, 10 runs (273 atoms): 1,154 to 2,070 s each on 16 vCPUs (AMD EPYC).", "r²SCAN relaxation of the stack in the DFT code, 10 runs (369 atoms): 329 to 672 s each on 16 vCPUs (AMD EPYC, Intel Xeon)."]}